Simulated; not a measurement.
{"formula": "La3Ag3Al8", "space_group": "Immm", "property": "electric field gradients and quadrupole couplings", "method": {"name": "r²SCAN", "program": "dft", "known_error": "In our tests on 74 crystals, 83 quadrupole couplings of various elements lay typically 10% from the measured ones, and within 25% four times in five, though small ones can be far off."}, "notes": ["The gradients are for atoms at rest. Vzz is the tensor's principal value of largest size. A coupling is the size of eQVzz/h, for the isotope's tabulated quadrupole moment Q (Stone, IAEA, INDC(NDS)-0833, 2021). A site's number counts its element's sites in the structure's order."], "caution": "Some of these results are doubtful; see the notes after them.", "structure": {"cell": {"a": 4.541, "b": 9.802, "c": 13.244}, "sites": [["La", "2a", 0, 0, 0], ["La", "4i", 0, 0, 0.2989], ["Ag", "2d", 0.5, 0, 0.5], ["Ag", "4h", 0, 0.202, 0.5], ["Al", "8l", 0, 0.2824, 0.1349], ["Al", "8l", 0, 0.3631, 0.3396]], "relaxed_in": "r²SCAN", "starting_structure": "a calculated one from the Alexandria database"}, "values": {"sites": {"La1": {"Vzz_1e21_V_per_m2": -6.64, "asymmetry": 0.47, "isotope": "139La", "quadrupole_coupling_size_MHz": 33.1, "highest_NQR_line_MHz": 6.92}, "La2": {"Vzz_1e21_V_per_m2": 6.35, "asymmetry": 0.25, "isotope": "139La", "quadrupole_coupling_size_MHz": 31.6, "highest_NQR_line_MHz": 6.73}, "Ag1": {"Vzz_1e21_V_per_m2": 3.22, "asymmetry": 0.34}, "Ag2": {"Vzz_1e21_V_per_m2": -1.21, "asymmetry": 0.13}, "Al1": {"Vzz_1e21_V_per_m2": -1.83, "asymmetry": 0.87, "Vzz_axis": "at 60° to its shortest bond (to Al)", "isotope": "27Al", "quadrupole_coupling_size_MHz": 6.48, "highest_NQR_line_MHz": 1.75}, "Al2": {"Vzz_1e21_V_per_m2": 1.03, "asymmetry": 0.02, "Vzz_axis": "at 80° to its shortest bond (to Ag)", "isotope": "27Al", "quadrupole_coupling_size_MHz": 3.64, "highest_NQR_line_MHz": 1.09}}}, "ground_state": {"method": "r²SCAN", "program": "dft", "energy_above_hull_meV_per_atom": 56, "magnetic_order": "none"}, "notes_on_the_results": {"notes": ["By Löwdin's projections, Al1's p orbital along the axis of Vzz holds 0.83 electrons, and the two across it 0.74 each on average; Al2's p orbital along the axis of Vzz holds 0.73 electrons, and the two across it 0.79 each on average. These counts move charge from anions to cations, so they compare only between sites with like neighbours, and to about 0.03 electron. In our tests an imbalance of under 0.2 electron followed the gradient poorly.", "At La1, La2, Ag1 and Ag2, a coarser mesh of k-points may change the gradient by up to a quarter, or by 0.04 × 10²¹ V/m² where it is small.", "Where the asymmetry is near 1, Vzz's sign and axis say little."]}, "run_times": {"this_property": ["r²SCAN single point with electric field gradients, 2 runs (14 atoms): 10 s (288 k-points) and 14 s (675 k-points) on 16 vCPUs (AMD EPYC).", "r²SCAN single point (14 atoms, 288 k-points): 15 s on 16 vCPUs (AMD EPYC).", "Together these used 10 vCPU-minutes."]}}